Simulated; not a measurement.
{"formula": "BaLaAgTe2Se", "space_group": "Cmcm", "property": "infrared spectrum", "method": {"name": "r²SCAN+rVV10, from the harmonic vibrations at Γ and the Born charges, with the response to a field in r²SCAN", "program": "dft", "known_error": "In our tests of r²SCAN on 200 measured infrared and Raman lines of 41 crystals, half of the frequencies were within 1.6% and nine in ten within 7%, soft ones worst, but no intensity was compared with a measurement."}, "notes": ["By symmetry, the optical modes are 5Ag + 4B1g + B2g + 5B3g, seen in Raman spectra alone; 6B1u + 6B2u + 4B3u, seen in infrared spectra alone; and 2Au, seen in neither.", "Only a few kinds of bond are examined in naming a mode's motion, so it may also stretch others.", "The lines are at their harmonic, transverse frequencies. Stability away from Γ wasn't calculated. Intensities are areas, averaged over directions and for a mole of the formula as it's written. A relative one has the largest as 100, and is null where symmetry forbids the line. Brackets give the direction of the field that is absorbed. Only the main shares of the kinetic energy are given.", "The values leave out spin–orbit coupling.", "The remaining notes are on the crystal's structure and ground state.", "r²SCAN+rVV10 puts Cu's and Ag's filled d levels too high, so such a compound's gap is typically 0.6 to 1.1 eV too narrow, and can close.", "With spin–orbit coupling a gap in r²SCAN+rVV10 is usually too narrow, so it needn't be nearer the real one than the gap without."], "values": {"infrared_active_lines": 16, "strongest_line_cm-1": 114, "its_intensity_km_per_mol": 251, "total_intensity_km_per_mol": 1053, "highest_polar_longitudinal_frequency_cm-1": 179, "lines": [{"frequency_cm-1": 46, "symmetry": "B1u (∥ c)", "relative_intensity": 0, "raman_active": false, "kinetic_energy": "Te 46%, La 30%"}, {"frequency_cm-1": 48, "symmetry": "B1g", "relative_intensity": null, "raman_active": true, "kinetic_energy": "Ag 63%, Ba 19%, Se 17%"}, {"frequency_cm-1": 48, "symmetry": "Au", "relative_intensity": null, "raman_active": false, "kinetic_energy": "Te 64%, La 36%"}, {"frequency_cm-1": 55, "symmetry": "Ag", "relative_intensity": null, "raman_active": true, "kinetic_energy": "Ag 50%, Ba 19%, Te 19%"}, {"frequency_cm-1": 56, "symmetry": "B3u (∥ a)", "relative_intensity": 0, "raman_active": false, "kinetic_energy": "Ag 68%, Te 19%"}, {"frequency_cm-1": 63, "symmetry": "B3g", "relative_intensity": null, "raman_active": true, "kinetic_energy": "Ag 57%, Te 42%"}, {"frequency_cm-1": 66, "symmetry": "B1g", "relative_intensity": null, "raman_active": true, "kinetic_energy": "Ba 60%, Ag 23%, Te 17%"}, {"frequency_cm-1": 66, "symmetry": "B2u (∥ b)", "relative_intensity": 2, "raman_active": false, "kinetic_energy": "Ag 44%, Te 38%"}, {"frequency_cm-1": 71, "symmetry": "B3g", "relative_intensity": null, "raman_active": true, "kinetic_energy": "Ba 79%, Te 20%"}, {"frequency_cm-1": 72, "symmetry": "B1u (∥ c)", "relative_intensity": 0, "raman_active": false, "kinetic_energy": "La 39%, Te 20%, Ag 18%"}, {"frequency_cm-1": 75, "symmetry": "Ag", "relative_intensity": null, "raman_active": true, "kinetic_energy": "Ba 68%, Te 20%"}, {"frequency_cm-1": 77, "symmetry": "B3u (∥ a)", "relative_intensity": 3, "raman_active": false, "kinetic_energy": "Ba 73%, La 19%"}, {"frequency_cm-1": 81, "symmetry": "B1u (∥ c)", "relative_intensity": 20, "raman_active": false, "kinetic_energy": "Ba 56%, Ag 17%, Te 15%"}, {"frequency_cm-1": 87, "symmetry": "B2u (∥ b)", "relative_intensity": 37, "raman_active": false, "kinetic_energy": "Ba 63%, Te 27%"}, {"frequency_cm-1": 92, "symmetry": "B2g", "relative_intensity": null, "raman_active": true, "kinetic_energy": "Te 100%"}, {"frequency_cm-1": 98, "symmetry": "B1g", "relative_intensity": null, "raman_active": true, "kinetic_energy": "Te 81%, Ba 17%"}, {"frequency_cm-1": 104, "symmetry": "B3g", "relative_intensity": null, "raman_active": true, "kinetic_energy": "Te 69%, Ba 19%"}, {"frequency_cm-1": 108, "symmetry": "B2u (∥ b)", "relative_intensity": 8, "raman_active": false, "kinetic_energy": "La 52%, Ag 16%"}, {"frequency_cm-1": 110, "symmetry": "Au", "relative_intensity": null, "raman_active": false, "kinetic_energy": "La 64%, Te 36%"}, {"frequency_cm-1": 111, "symmetry": "Ag", "relative_intensity": null, "raman_active": true, "kinetic_energy": "Te 88%"}, {"frequency_cm-1": 114, "symmetry": "B3u (∥ a)", "relative_intensity": 100, "raman_active": false, "kinetic_energy": "La 55%, Te 40%"}, {"frequency_cm-1": 116, "symmetry": "B1u (∥ c)", "relative_intensity": 67, "raman_active": false, "kinetic_energy": "Te 42%, Ag 27%, La 26%", "motion": "stretches Ag–Te"}, {"frequency_cm-1": 128, "symmetry": "B2u (∥ b)", "relative_intensity": 10, "raman_active": false, "kinetic_energy": "Te 45%, Se 42%"}, {"frequency_cm-1": 132, "symmetry": "Ag", "relative_intensity": null, "raman_active": true, "kinetic_energy": "Se 44%, Ag 33%, Te 23%"}, {"frequency_cm-1": 136, "symmetry": "B1g", "relative_intensity": null, "raman_active": true, "kinetic_energy": "Se 83%", "motion": "stretches Ag–Se"}, {"frequency_cm-1": 136, "symmetry": "B3g", "relative_intensity": null, "raman_active": true, "kinetic_energy": "Te 64%, Ag 35%", "motion": "stretches Ag–Te"}, {"frequency_cm-1": 137, "symmetry": "B3u (∥ a)", "relative_intensity": 47, "raman_active": false, "kinetic_energy": "Se 82%", "motion": "stretches Ag–Se"}, {"frequency_cm-1": 140, "symmetry": "Ag", "relative_intensity": null, "raman_active": true, "kinetic_energy": "Te 50%, Se 43%"}, {"frequency_cm-1": 140, "symmetry": "B1u (∥ c)", "relative_intensity": 1, "raman_active": false, "kinetic_energy": "La 47%, Te 35%"}, {"frequency_cm-1": 144, "symmetry": "B2u (∥ b)", "relative_intensity": 30, "raman_active": false, "kinetic_energy": "La 66%, Te 31%"}, {"frequency_cm-1": 147, "symmetry": "B1u (∥ c)", "relative_intensity": 70, "raman_active": false, "kinetic_energy": "Se 63%, La 27%"}, {"frequency_cm-1": 152, "symmetry": "B2u (∥ b)", "relative_intensity": 25, "raman_active": false, "kinetic_energy": "La 40%, Se 31%, Ag 17%"}, {"frequency_cm-1": 160, "symmetry": "B3g", "relative_intensity": null, "raman_active": true, "kinetic_energy": "Se 93%"}]}, "structure": {"cell": {"a": 4.563, "b": 14.907, "c": 11.25}, "sites": [["Ag", "4c", 0, 0.4738, 0.25], ["Ba", "4c", 0, 0.7347, 0.25], ["La", "4a", 0, 0, 0], ["Te", "8f", 0, 0.3538, 0.0596], ["Se", "4c", 0, 0.0745, 0.25]], "relaxed_in": "r²SCAN+rVV10", "starting_structure": "a calculated one from the Open Quantum Materials Database"}, "ground_state": {"method": "r²SCAN+rVV10", "program": "dft", "energy_above_hull_meV_per_atom": 0, "magnetic_order": "none"}, "notes_on_the_results": {"notes": ["The Born charges, as means over directions and each element's atoms, are 0.70 for Ag, 2.91 for Ba, 3.82 for La, −2.40 for Te and −2.64 for Se. A line's dipole needn't follow from the mean Born charges, since their principal values run from 2.75 to 4.42 for La, from −2.72 to −1.88 for Te and from −3.35 to −2.16 for Se."]}, "run_times": {"this_property": ["r²SCAN+rVV10 finite-difference Γ-point phonons with their ground state (12 atoms, 48 k-points): 72 s on 16 vCPUs (AMD EPYC).", "r²SCAN DFPT permittivity and Born charges with their ground state (12 atoms, 48 k-points, further k-points of its own for the field's response): 55 s on 16 vCPUs (AMD EPYC).", "Together these used 34 vCPU-minutes."]}}